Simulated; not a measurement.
{"formula": "RbPbCuCl6", "space_group": "C2", "property": "refractive index and optical absorption", "method": {"name": "r²SCAN+rVV10 by independent particles, moved to HSE06's gap, without excitons, local fields, phonons or spin–orbit coupling", "program": "dft", "known_error": "We have no test on magnets, and in our tests on 54 other crystals with direct gaps over 1.2 eV, it missed the refractive index measured below the gap by 3% on average."}, "notes": ["The onsets share the error of HSE06's gap. In our tests on 44 magnetic insulators of 3d metals, HSE06 missed the measured gap, mostly an edge of absorption, by 0.7 eV on average, and was usually too wide.", "The remaining notes are on the crystal's structure and ground state.", "r²SCAN binds monovalent Cu in halides too weakly against divalent Cu and the metal, by 0.3 to 0.5 eV for each Cu atom in our tests against measurement. So it makes the real CuCl, CuBr and CuI unstable, and halides with less Cu too stable.", "A non-collinear magnetic order, of which none was calculated, may be lower.", "Without a U, the gap in r²SCAN+rVV10 of a compound with moments on an open d shell can be several times too narrow.", "r²SCAN+rVV10 can choose the wrong magnetic order, or give one to a crystal that really has none."], "caution": "Some of these results are doubtful; see the notes after them.", "values": {"refractive_index_at_long_wavelengths": 2.11, "electronic_permittivity": 4.45, "refractive_index_at_589_nm": 2.23, "refractive_index_at_589_nm_by_polarisation": {"at 38° from c": 1.98, "at 47° from a": 2.21, "along b": 2.47}, "birefringence_at_long_wavelengths": 0.332, "birefringence_at_589_nm": 0.486, "abbe_number": null, "onset_of_direct_absorption_at_1_per_μm_eV": 0.99, "onset_above_band_gap_eV": 0.06, "onset_of_direct_absorption_at_10_per_μm_eV": 0.99, "direct_absorption_at_589_nm_per_μm": 3.1, "efficiency_of_an_ideal_solar_cell_0.5_μm_thick_by_direct_absorption_percent": 20.0}, "structure": {"cell": {"a": 7.293, "b": 10.769, "c": 6.95, "beta": 98.71}, "sites": [["Rb", "2a", 0, 0, 0], ["Pb", "2b", 0, 0.3562, 0.5], ["Cu", "2b", 0, 0.7111, 0.5], ["Cl", "4c", 0.1196, 0.5645, 0.7176], ["Cl", "4c", 0.202, 0.2239, 0.7686], ["Cl", "4c", 0.1821, 0.8584, 0.67]], "relaxed_in": "r²SCAN+rVV10", "starting_structure": "a calculated one from the Alexandria database"}, "ground_state": {"method": "r²SCAN+rVV10", "program": "dft", "energy_above_hull_meV_per_atom": 108, "magnetic_order": "antiferromagnetic"}, "notes_on_the_results": {"notes": ["Every transition is moved up by 0.57 eV, which makes the least direct gap 0.99 eV, as in HSE06. The band gap in HSE06 is 0.93 eV, and without phonons nothing is absorbed between the two.", "The transition across r²SCAN+rVV10's least direct gap is weak: its Kane energy 2|p|²/m is 0.11 eV, as a mean over polarisations. No transition at that point up to 3.0 eV higher has a mean Kane energy of 1 eV. But absorption is strong just above that gap, so the transition across the least direct gap doesn't describe the edge.", "Up to 8 eV, the mean ε₂, smoothed by 0.1 eV, has 6 peaks, of which the lowest in energy and the most prominent are 0.78 at 1.5 eV, 3.1 at 3.4 eV, 3.1 at 4.7 eV and 1.9 at 5.8 eV.", "Light of 589 nm lies above the direct gap, so the index there is the real part of a complex one, which we haven't tested and which can change fast with the wavelength. The mean index rises by 0.0795 from 656 to 486 nm, for an Abbe number of 15.5, which doesn't count, since the crystal absorbs at or near those wavelengths.", "Sunlight (AM1.5G) offers 51.7 mA/cm² above the band gap of 0.93 eV, of which a film 500 nm thick on a mirror, with no reflection at its front, absorbs 34.4 by direct transitions. With only the radiative loss of a perfect absorber with that gap, a film's efficiency would be 20.0%. That is as uncertain as the absorption near the edge.", "The shift exceeds the gap that it corrects, so the strength of the absorption near the edge is uncertain. Where that absorption is strong, the index is uncertain too, even at long wavelengths. In a magnet one shift for all transitions is crude, and those within an ion's own shell, which colour many such crystals, are missing. If p, d or f levels of Pb form a band edge, spin–orbit coupling mixes them, which can brighten a weak or forbidden transition, though not one that parity forbids.", "The remaining notes are on the crystal's structure and ground state.", "The crystal's relaxation moved far from the starting structure."]}, "run_times": {"this_property": ["HSE06 single point with band energies, 2 runs (18 atoms, 12 k-points, bands at 8 k-points, spin-polarised): 51 s to 1.9 min each on 16 vCPUs (Intel Xeon).", "PBEsol+U single point, 2 runs (18 atoms, 6 k-points, spin-polarised): 14 to 15 s each on 4 vCPUs (Intel Xeon).", "PBEsol+U search for the lowest filling of the orbitals (18 atoms, 6 k-points, spin-polarised, light settings): 18 s on 4 vCPUs (Intel Xeon).", "r²SCAN+rVV10 single point with independent-particle optics (18 atoms, 72 k-points, 36-point k-mesh for the optics, 179 bands, k·p interpolation between the k-points, spin-polarised): 1.9 min on 16 vCPUs (Intel Xeon).", "r²SCAN+rVV10 single point with independent-particle optics (18 atoms, 72 k-points, 1 k-point for the optics, 24 empty bands, spin-polarised): 58 s on 16 vCPUs (Intel Xeon).", "Together these used 92 vCPU-minutes."]}}